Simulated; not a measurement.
{"formula": "B6As", "space_group": "R-3m", "property": "point defect", "of": {"defect": "N on As's site"}, "method": {"name": "HSE06 supercell at one k-point, with the atoms held where r²SCAN left them after a search in PBEsol, and corrected for its size", "program": "VASP 6.6.1, with our DFT code for the band gap and the permittivities, our DFT code for the step to the valence-band top, and pydefect 0.10.1 for the correction", "known_error": "This sort of defect wasn't checked systematically, but donors' levels deeper than 0.1 eV were 0.3 eV from measured ones on average, and anion vacancies' 0.5 eV. Any check of this hybrid's levels against measurement, here or in the notes, used r²SCAN's step from the supercell's highest filled level to the valence-band top. None was repeated with the hybrid's own step, which is used here. That step is calculated in our DFT code, and is taken to be the same in VASP."}, "notes": ["Charges from +2 to −2 were calculated, in a supercell of 112 atoms whose images lie 10.6 Å apart. There, at one mean-value k-point, away from Γ, VASP relaxed 14 defect structures with PBEsol, and then, with r²SCAN, the best at each charge that the defect held. A relaxation stops, often at its first step in the second functional, once it is predicted to gain under 4 meV more in the first or 8 meV in the second, and that gain is counted. One that runs out of steps may have up to 50 meV left. The size correction (after Kumagai and Oba) uses a static permittivity of 7.5 to 8.2 by axis.", "An electron that might trap itself beside it wasn't sought. Only the nearest neighbours are listed, so longer bonds may be left out.", "The remaining notes are on the crystal's structure and ground state.", "The gap in r²SCAN is typically 20 to 30% too narrow, by our tests."], "caution": "Some of these results are doubtful; see the notes after them.", "structure": {"cell": {"a": 6.132, "c": 11.896}, "sites": [["B", "18h", 0.1033, 0.8967, 0.3816], ["B", "18h", 0.1503, 0.8497, 0.5279], ["As", "6c", 0, 0, 0.1004]], "relaxed_in": "r²SCAN", "starting_structure": "a calculated one from the Materials Project"}, "values": {"host_band_gap_eV": 3.4, "stable_charges": [0, -1, -2], "transition_levels": [{"charges": "0/-1", "above_valence_band_eV": 2.45, "below_conduction_band_eV": 0.95}, {"charges": "-1/-2", "above_valence_band_eV": 3.27, "below_conduction_band_eV": 0.14}]}, "ground_state": {"method": "r²SCAN", "program": "our DFT code", "energy_above_hull_meV_per_atom": 0, "magnetic_order": "none"}, "notes_on_the_results": {"notes": ["VASP then ran HSE06 on three of the defect's structures and on the perfect cell, with the atoms held. Those are the states that were stable in r²SCAN or might become so, and the hybrid hasn't tested any other charge. The valence-band top is the perfect cell's highest level, moved by HSE06's own step from its k-point to the true top, and the gap of 3.4 eV is HSE06's by our DFT code. The step from the perfect cell's highest filled level to the valence-band top is 0.37 eV, by two HSE06 runs in our DFT code on r²SCAN's structures: the perfect supercell at its one k-point, and the crystal's own cell on a k-mesh. Having only one k-point shifts that level, usually downwards through the exact exchange, and counting the step from it cancels that error.", "As the Fermi level rises through the gap, the defect's charge goes from 0 to −1, then −2. (0/−1) lies 2.45 eV above the valence-band top and 0.95 eV below the conduction-band bottom. (−1/−2) lies 3.27 eV above the valence-band top and 0.14 eV below the conduction-band bottom. No positive state was found to be stable in the gap.", "Counting from the valence-band top, the study from r²SCAN's energies, in the same gap, has (0/−1) at 2.41 eV; (−1/−2) at 3.29 eV.", "At a charge of 0, it has 3 B at 1.75 Å and 1 As at 2.17 Å, where As had 3 B at 2.00 Å and 1 As at 2.39 Å. At a charge of −1, with one unpaired electron and 78% of the atoms' spin on one As and one N, it has 3 B at 1.63 Å, where As had 3 B at 2.00 Å and 1 As at 2.39 Å (of which 1 As is now 2.75 Å away), and lies 0.4 Å off the site. At a charge of −2, it has 3 B at 1.58 Å, where As had 3 B at 2.00 Å and 1 As at 2.39 Å (of which 1 As is now 2.90 Å away), and lies 0.5 Å off the site.", "That near the conduction-band bottom, and at so high a charge, (−1/−2) may not lie in the gap at all, given the error of the correction for the cell's size.", "HSE06 often makes so wide a gap too narrow, by a few tenths of an eV or, in the widest, by over 2 eV, so levels may lie further from one edge or both than is given, and one just inside the true gap may be missed."]}, "run_times": {"this_property": ["Our DFT code, r²SCAN single point (14 atoms, 80 k-points): 4 s on 4 vCPUs (AMD EPYC 9R14).", "Our DFT code, HSE06 single point with band energies (14 atoms, 80 k-points, bands at 5 k-points): 41 s on 16 vCPUs (AMD EPYC).", "Our DFT code, r²SCAN single point with band energies (14 atoms, 175 k-points, bands at 4 k-points): 8 s on 4 vCPUs (AMD EPYC).", "Our DFT code, r²SCAN DFPT Γ-point phonons, permittivity and Born charges with their ground state (14 atoms, 5×5×5 k-mesh, further k-points of its own for the field's response): 18 s on 16 vCPUs (AMD EPYC).", "pydefect, finite-size charge corrections, 17 runs: 2 to 3 s each on 4 vCPUs, summing to 41 s.", "Our DFT code, HSE06 single point of the perfect supercell for the step to the valence-band top (112 atoms, 1 k-point): 41 s on 16 vCPUs (Intel Xeon).", "Our DFT code, HSE06 single point with band edges for the step to the valence-band top (14 atoms, 125 k-points): 31 s on 16 vCPUs (Intel Xeon).", "Its runs, timed or not, include those on the perfect crystal, and the semilocal search for the defect's structures."]}}